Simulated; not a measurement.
{"formula": "LiNbO3", "space_group": "R3c", "property": "relaxed structure and formation energy", "method": {"name": "r²SCAN", "program": "dft", "known_error": "On oxides and halides in our tests, it missed measured formation enthalpies by 0.07 eV per atom and volumes by 1% on average. Its competing phases and elements may have used any of our builds. Put on one zero, their energies agreed within 0.13 meV per atom in nine of ten, but about one magnetic run in fifty ended in another state."}, "notes": ["The hull is built from a list of measured and predicted phases of these elements, in the same method. Most of those were relaxed by a learned potential and then loosely by DFT, which in a few left the potential's cell as it was.", "In our tests the cohesive energies of 22 transition metals missed by 0.4 eV per atom on average, and a compound carries its elements' errors in proportion.", "The formation energy is relative to bcc Li, bcc Nb and O₂ molecules.", "In a wide-gap oxide of Ti, V, Nb, Ta, Mo or W, the gap in r²SCAN is typically 0 to 15% below the measured edge of absorption, by our tests."], "structure": {"cell": {"a": 5.138, "c": 13.885}, "sites": [["Li", "6a", 0, 0, 0], ["Nb", "6a", 0, 0, 0.218], ["O", "18b", 0.0448, 0.3436, 0.281]], "relaxed_in": "r²SCAN", "before_relaxation": {"source": "a calculated one from the Materials Project", "space_group": "P1", "cell": {"a": 5.25, "b": 5.583, "c": 21.727, "alpha": 94.77, "beta": 90.02, "gamma": 117.98}, "sites": [["Li", "1a", 0, 0, 0], ["Li", "1a", 0.0008, 0.0014, 0.7141], ["Li", "1a", 0.2008, 0.4008, 0.3138], ["Li", "1a", 0.3002, 0.6012, 0.6139], ["Li", "1a", 0.3014, 0.6042, 0.9017], ["Li", "1a", 0.5002, 0.0016, 0.214], ["Li", "1a", 0.601, 0.201, 0.514], ["Li", "1a", 0.6981, 0.3953, 0.8142], ["Li", "1a", 0.8004, 0.6005, 0.1148], ["Li", "1a", 0.8999, 0.8009, 0.414], ["Nb", "1a", 0.0114, 0.0149, 0.8593], ["Nb", "1a", 0.1157, 0.2299, 0.1584], ["Nb", "1a", 0.2161, 0.4332, 0.4592], ["Nb", "1a", 0.3135, 0.6272, 0.7583], ["Nb", "1a", 0.4116, 0.8193, 0.0597], ["Nb", "1a", 0.5169, 0.033, 0.3591], ["Nb", "1a", 0.6148, 0.231, 0.6589], ["Nb", "1a", 0.6994, 0.4064, 0.961], ["Nb", "1a", 0.815, 0.6317, 0.259], ["Nb", "1a", 0.9169, 0.8328, 0.5591], ["O", "1a", 0.0176, 0.3978, 0.6813], ["O", "1a", 0.0185, 0.2793, 0.8058], ["O", "1a", 0.0796, 0.5505, 0.5309], ["O", "1a", 0.0806, 0.7986, 0.7806], ["O", "1a", 0.1633, 0.0787, 0.5036], ["O", "1a", 0.171, 0.9503, 0.6308], ["O", "1a", 0.2157, 0.6791, 0.4036], ["O", "1a", 0.2175, 0.7997, 0.2817], ["O", "1a", 0.2814, 0.9517, 0.1307], ["O", "1a", 0.2817, 0.2003, 0.3818], ["O", "1a", 0.3683, 0.4868, 0.1056], ["O", "1a", 0.37, 0.3494, 0.2303], ["O", "1a", 0.4161, 0.081, 0.0051], ["O", "1a", 0.416, 0.2199, 0.8811], ["O", "1a", 0.4788, 0.3486, 0.7303], ["O", "1a", 0.5007, 0.6157, 0.9817], ["O", "1a", 0.5629, 0.8777, 0.7036], ["O", "1a", 0.5662, 0.7434, 0.8301], ["O", "1a", 0.6157, 0.4787, 0.6035], ["O", "1a", 0.6184, 0.6002, 0.4818], ["O", "1a", 0.6796, 0.7502, 0.3307], ["O", "1a", 0.6816, 0.0002, 0.5815], ["O", "1a", 0.763, 0.2787, 0.3035], ["O", "1a", 0.7708, 0.1505, 0.4309], ["O", "1a", 0.8161, 0.879, 0.2036], ["O", "1a", 0.8167, 0.9952, 0.0818], ["O", "1a", 0.8818, 0.3986, 0.1814], ["O", "1a", 0.8981, 0.1648, 0.9309], ["O", "1a", 0.9572, 0.6772, 0.905], ["O", "1a", 0.9702, 0.5723, 0.0306]]}}, "values": {"formation_energy_eV_per_atom": -2.797, "energy_above_hull_meV_per_atom": 0, "cohesive_energy_eV_per_atom": 6.1, "band_gap_eV": 4.0, "gap_is_direct": false, "least_direct_gap_eV": 4.07, "density_g_per_cm3": 4.64, "volume_Å3_per_atom": 10.58, "magnetic_order": "none", "dimensions_of_bonding": 3, "is_polar": true, "nearest_neighbours_Å": {"Nb–O": 1.88, "Li–O": 2.05}, "neighbours": {"Li": "6 O (3 at 2.05 and 3 at 2.24 Å) [LiO₆ octahedron, angles 75 to 108°]", "Nb": "6 O (3 at 1.88 and 3 at 2.14 Å) [NbO₆ octahedron, uneven bonds, angles 80 to 100°]", "O": "2 Nb at 1.88 and 2.14 Å and 2 Li at 2.05 and 2.24 Å"}, "shortest_distances_of_other_pairs_Å": {"Li–Nb": 3.03, "Li–Li": 3.76, "Nb–Nb": 3.76}, "lowest_mixture_of_other_formulas": [{"formula": "LiNb3O8", "space_group": "P2_1/c", "share_of_atoms": 0.6, "formation_energy_eV_per_atom": -2.864, "structure_is_from": "the Materials Project"}, {"formula": "Li3NbO4", "space_group": "I-43m", "share_of_atoms": 0.4, "formation_energy_eV_per_atom": -2.628, "structure_is_from": "the Materials Project"}], "energy_above_that_mixture_meV_per_atom": -27}, "measured": ["Measured at 300 K: a = 5.151 Å and c = 13.865 Å (Boysen and Altorfer, Acta Crystallographica B, 1994; COD 2101175). The relaxed volume is 0.4% smaller. In the measured cell, the relaxed fractional coordinates put every atom within 0.02 Å of its measured place.", "The measured enthalpy of formation is −2.782 eV per atom, at 298 K, by oxide melt solution calorimetry, taken here to be of the form with space group R3c (Sahu et al., Journal of Materials Chemistry C, 2015).", "The measured optical gap is 3.95 eV, taking the gap as indirect, at an unstated temperature, by optical absorption, on a near-stoichiometric single crystal, taken here to be of the form with space group R3c (Bhatt et al., Physica Status Solidi A, 2012).", "The measured linear thermal expansion is 2.88 × 10⁻⁶/K, along c, from 303 to 767 K, on a near-stoichiometric single crystal (Yao et al., Journal of Alloys and Compounds, 2008). Expansion usually quickens as a crystal warms, so a value that takes in higher temperatures tends to lie above the one at 300 K.", "The measured linear thermal expansion is 17.18 × 10⁻⁶/K, in the basal plane, from 303 to 767 K, on a near-stoichiometric single crystal (Yao et al., Journal of Alloys and Compounds, 2008). Expansion usually quickens as a crystal warms, so a value that takes in higher temperatures tends to lie above the one at 300 K.", "The measured static permittivity is 26.5, along c, at constant strain, at about 296 K, from the permittivity at constant stress, on a single crystal of nearly congruent composition (Kushibiki et al., Journal of Applied Physics, 2002).", "The measured static permittivity is 45, in the basal plane, at constant strain, at about 296 K, from the permittivity at constant stress, on a single crystal of nearly congruent composition (Kushibiki et al., Journal of Applied Physics, 2002).", "The measured electronic permittivity is 4.6, along c (quoted by Li et al., Scientific Reports, 2016).", "The measured refractive index is 2.13, for light of 1,550 nm polarised along c (quoted by Zhu et al., arXiv:2102.11956, 2021).", "The measured refractive index is 2.21, for light of 1,550 nm polarised in the basal plane (quoted by Zhu et al., arXiv:2102.11956, 2021).", "The measured spontaneous polarisation is 70 μC/cm², along c, at room temperature, on crystals (quoted by Diaz-Moreno et al., Materials, 2014).", "The measured quadrupole coupling of its Li atoms is 0.0552 MHz, for ⁷Li (quoted by Lynch, thesis, 2017).", "The measured quadrupole coupling of its Nb atoms is 22.02 MHz, for ⁹³Nb (quoted by Lynch, thesis, 2017).", "The measured activation energy for migration of its Li atoms is 1.18 eV, an activation energy of conduction, which may include making defects, from 430 to 890 °C, by impedance spectroscopy, on a near-stoichiometric single crystal (Tichy-Rács et al., arXiv:2403.06713, 2024).", "The measured elastic constants are C₁₁ = 199.2 GPa, C₁₂ = 54.9 GPa, C₁₃ = 68.2 GPa, C₃₃ = 234.6 GPa and C₄₄ = 59.7 GPa, at constant electric field, at about 296 K, from ultrasonic velocities, on a single crystal of nearly congruent composition (Kushibiki et al., Journal of Applied Physics, 2002).", "The measured elastic constant C₆₆ is 72.1 GPa, on a single crystal (quoted by Kawada et al., arXiv:2504.12752, 2025).", "A measured enthalpy of formation is usually for about 298 K, and from the elements in their standard states. It includes zero-point motion and the heat that the compound and its elements take up from 0 K, which a calculated formation energy leaves out.", "Measured: density 4.64 g/cm³ (298 K).", "Measured: density 4.7 g/cm³ (point group 3m, single crystal).", "Measured: density 4.7 g/cm³ (single crystal, Li-deficient).", "Measured: formation enthalpy -1365.2 kJ/mol, or -2.8299 eV/atom (hexagonal, 298 K).", "Measured: formation enthalpy -1338 kJ/mol.", "Measured: optical gap 3.72 eV (single crystal, undoped).", "Measured: optical gap 3.8 eV (single crystal, onset of fundamental absorption, approximate).", "Measured: optical gap 3.78 eV (ferroelectric, direct, optical absorption).", "Measured: smallest direct gap 3.8 eV (single crystal, optical absorption).", "Measured: smallest direct gap 3.9 eV (single crystal, 298 K, direct transition).", "Measured: smallest direct gap 4.12 eV (optical absorption).", "Measured: volume 10.62 Å³/atom (diffraction).", "Measured: volume 10.62 Å³/atom (293 K, diffraction).", "Measured: volume 10.61 Å³/atom (293 K, diffraction)."], "notes_on_the_results": {"notes": ["DFT reaches this structure both by itself and after a learned potential has taken the relaxation's first steps. No distortion of lower symmetry was looked for, except any that an order of spins or orbitals brings, so the crystal may be unstable against one.", "The crystal's relaxation began in space group P1 with 50 atoms in the primitive cell, and ended within 0.03 Å of the higher symmetry of space group R3c.", "Through its 6 O, Li shares a face with 1 Nb, edges with 3 Nb, and corners with 6 Li (Li–O–Li 123°) and 3 Nb. Through its 6 O, Nb shares a face with 1 Li, edges with 3 Li, and corners with 3 Li and 6 Nb (Nb–O–Nb 139°).", "Another structure of this formula, one from the Materials Project in space group P2_1/c, lies 29 meV per atom above the crystal.", "The relaxed crystal is itself among the listed phases, one from the Materials Project, and the Materials Project or the COD lists a sample in its space group.", "No moments survive from a start with parallel spins.", "The band gap is indirect, from a point near k = (0, 0, 0.43) to a point near k = (0.23, 0.38, 1). The least direct gap lies at Γ. Here k is in the reciprocal axes of the conventional cell."]}, "run_times": {"relaxation_and_ground_state": ["The learned potential PET-MAD, first guess at the structure, which DFT may not use (50 atoms): 21 s on 4 vCPUs (Intel Xeon).", "r²SCAN single point, 2 runs (50 atoms, spin-polarised): 29 s (20 k-points) and 42 s (30 k-points) on 16 vCPUs (AMD EPYC).", "r²SCAN single point, 2 runs (10 atoms): 6 s (108 k-points, spin-polarised) and 9 s (432 k-points) on 4 vCPUs (AMD EPYC).", "r²SCAN relaxation, 3 runs (50 atoms): from 36 s (16 k-points, 9 steps) to 77 s (30 k-points, 13 steps) on 16 vCPUs (AMD EPYC), summing to 2.8 min.", "r²SCAN relaxation (10 atoms, 108 k-points, 2 steps): 7 s on 4 vCPUs (AMD EPYC).", "r²SCAN single point with band energies, 2 runs (10 atoms, 108 k-points): 8 s (bands at 29 k-points) and 9 s (bands at 66 k-points) on 4 vCPUs (AMD EPYC).", "Together these used 68 vCPU-minutes."]}}